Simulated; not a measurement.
{"formula": "LaCuZnFeO6", "space_group": "Pc", "property": "magnetic ground state among collinear orders", "method": {"name": "r²SCAN+U (U = 3 eV on Cu and 2.5 eV on Fe)", "program": "dft", "known_error": "On oxides and halides with a U in our tests, it told rightly whether a magnet has a net moment or is an antiferromagnet in 158 of 184, missed measured ordered moments by 0.3 μB on average, and gave an order to 10 of 11 that really have none. Its competing phases and elements may have used any of our builds. Put on one zero, their energies agreed within 0.13 meV per atom in nine of ten, but about one magnetic run in fifty ended in another state."}, "notes": ["The moments are spins alone, and a site's is that within a sphere whose radius is about 0.4 of its atom's shortest bond.", "A label such as O3 counts that element's sites, in the structure's order.", "In our tests on oxides, the gap in r²SCAN with a U missed measured ones by 0.5 eV on average, and was about as often too wide as too narrow."], "caution": "Some of these results are doubtful; see the notes after them.", "values": {"magnetic_order": "antiferromagnetic", "kind_of_order_is_decided_in_this_method": true, "net_moment_μB_per_formula_unit": 0.0, "site_moments_μB": {"Fe": [3.22, -3.22], "O3": [0.04, -0.04], "O4": [0.03, -0.03], "O6": [0.05, -0.05]}, "list_of_orders": [{"order": "the ground state's order (spins opposed in all of the Fe–Fe pairs at 5.13 Å, none at 5.34 Å and all at 5.38 Å)", "energy_meV_per_magnetic_atom": -10.7}, {"order": "spins opposed in all of the Fe–Fe pairs at 5.13 Å, none at 5.34 Å and none at 5.38 Å", "energy_meV_per_magnetic_atom": -6.4}, {"order": "spins opposed in all of the Fe–Fe pairs at 5.13 Å, all at 5.34 Å and all at 5.38 Å", "energy_meV_per_magnetic_atom": -4.6}, {"order": "spins opposed in all of the Fe–Fe pairs at 5.13 Å, all at 5.34 Å and none at 5.38 Å", "energy_meV_per_magnetic_atom": -1.2}, {"order": "parallel spins", "energy_meV_per_magnetic_atom": 0}]}, "structure": {"cell": {"a": 5.127, "b": 5.337, "c": 9.419, "beta": 120.23}, "sites": [["La", "2a", 0, 0.2229, 0], ["Cu", "2a", 0.2431, 0.2483, 0.7501], ["Zn", "2a", 0.4258, 0.2819, 0.4862], ["Fe", "2a", 0.7203, 0.2555, 0.2478], ["O", "2a", 0.0552, 0.4935, 0.8132], ["O", "2a", 0.0839, 0.0318, 0.3045], ["O", "2a", 0.4053, 0.489, 0.6789], ["O", "2a", 0.445, 0.0406, 0.6764], ["O", "2a", 0.5875, 0.2751, 0.0316], ["O", "2a", 0.7818, 0.241, 0.4563]], "relaxed_in": "r²SCAN+U (U = 3 eV on Cu and 2.5 eV on Fe)", "starting_structure": "a calculated one from the Alexandria database"}, "ground_state": {"method": "r²SCAN+U", "program": "dft", "energy_above_hull_meV_per_atom": 155}, "notes_on_the_results": {"notes": ["By their coarse meshes of k-points, the list's energies can be several meV off.", "Spins are opposed in all of the Fe–Fe pairs at 5.13 Å and in none at 5.34 Å. The spins form alternating (1 0 −2) layers, 4.2 Å apart.", "This is the lowest state found from 19 collinear starts. The list's distances and energies, per Fe, are from rougher runs with fewer k-points, on the structure relaxed from parallel spins. With the full k-points, and relaxed only where that promised a gain, this state lies 10.7 meV per Fe below parallel spins. Relaxing this order promised next to no gain, so its structure is the one to which the parallel start relaxed. The list leaves out further states, from −0.3 up. In the list, the state at 0 is a metal.", "The electrons with a U may settle in several states, and this is the lowest that a search found in this cell."]}}